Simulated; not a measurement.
{"formula": "Zr2V2GeSi", "space_group": "P4mm", "property": "electric field gradients and quadrupole couplings", "method": {"name": "r²SCAN", "program": "dft", "known_error": "In our tests on 74 crystals, none a known magnet or with a U, 83 quadrupole couplings lay typically 10% from the measured ones, but small ones can be far off, and in four salts with nearly degenerate d orbitals Fe's Mössbauer splittings were mostly 1.6 to 3 times too large."}, "notes": ["The gradients are for atoms at rest. Vzz is the tensor's principal value of largest size. A coupling is the size of eQVzz/h, for the isotope's tabulated quadrupole moment Q (Stone, IAEA, INDC(NDS)-0833, 2021). A site's number counts its element's sites in the structure's order.", "At Zr1, Zr2, Ge and Si, a coarser mesh of k-points may change the gradient by up to a quarter, or by 0.04 × 10²¹ V/m² where it is small.", "The gradients are those of the magnetic state, whose order, uneven filling of the orbitals or slight distortion can give a site a gradient or an asymmetry that the structure's symmetry forbids. Where it makes a site's atoms differ, the largest is given. An NQR line leaves out the hyperfine field of that order, which would split it."], "caution": "Some of these results are doubtful; see the notes after them.", "structure": {"cell": {"a": 3.702, "c": 7.288}, "sites": [["Zr", "1a", 0, 0, 0], ["Zr", "1b", 0.5, 0.5, 0.2794], ["V", "2c", 0.5, 0, 0.6468], ["Ge", "1a", 0, 0, 0.3957], ["Si", "1b", 0.5, 0.5, 0.889]], "relaxed_in": "r²SCAN", "starting_structure": "a calculated one from the Open Quantum Materials Database"}, "values": {"sites": {"Zr1": {"Vzz_1e21_V_per_m2": -2.55, "asymmetry": 0.0, "isotope": "91Zr", "quadrupole_coupling_size_MHz": 10.9, "highest_NQR_line_MHz": 3.26}, "Zr2": {"Vzz_1e21_V_per_m2": -3.5, "asymmetry": 0.0, "isotope": "91Zr", "quadrupole_coupling_size_MHz": 14.9, "highest_NQR_line_MHz": 4.47}, "V": {"Vzz_1e21_V_per_m2": -0.19, "asymmetry": 0.29, "Vzz_axis": "at right angles to c", "isotope": "51V", "quadrupole_coupling_size_MHz": 0.238, "highest_NQR_line_MHz": 0.051}, "Ge": {"Vzz_1e21_V_per_m2": -0.51, "asymmetry": 0.0, "isotope": "73Ge", "quadrupole_coupling_size_MHz": 2.43, "highest_NQR_line_MHz": 0.405}, "Si": {"Vzz_1e21_V_per_m2": -0.61, "asymmetry": 0.0}}}, "ground_state": {"method": "r²SCAN", "program": "dft", "energy_above_hull_meV_per_atom": 0, "magnetic_order": "antiferromagnetic", "kind_of_order_is_decided_in_this_method": false}, "notes_on_the_results": {"notes": ["At V, a coarser mesh of k-points changes the gradient by 19%.", "By Löwdin's projections, V's d orbitals hold 3.98 electrons, and dxy + dx²−y² − (dxz + dyz)/2 − dz² is −0.04, with z along the axis of Vzz. These counts move charge from anions to cations, so they compare only between sites with like neighbours, and to about 0.03 electron. A positive imbalance makes Vzz more positive, but uneven p orbitals, which aren't counted, often outweigh it.", "The remaining notes are on the crystal's structure and ground state.", "The magnetic order is undecided, since the lowest states are too close to rank with confidence. Only some starts reach its moments, and DFT often gives such a metal moments that the real one lacks, so this one's may not be real."]}, "run_times": {"this_property": ["r²SCAN single point with electric field gradients, 2 runs (12 atoms, spin-polarised): 28 s (484 k-points) and 48 s (864 k-points) on 16 vCPUs (AMD EPYC).", "r²SCAN single point (12 atoms, 484 k-points, spin-polarised): 40 s on 16 vCPUs (AMD EPYC).", "Together these used 31 vCPU-minutes."]}}